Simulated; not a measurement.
{"film": "amorphous In–Ga–Zn oxide (In:Ga:Zn = 4:1:1)", "defect": "one added H", "method": "Plane-wave PAW DFT in VASP 6.6.1, with the potentials In_d, Ga_d_GW, Zn, O and H, at 450 eV, in a periodic amorphous cell of about 72 metal atoms, made self-consistent at the one k-point (¼, ¼, ¼). Each run begins with a rough one in PBEsol, which in a charged cell gives a BRMIX warning, as it starts from neutral atoms. Every run is a single point at a structure that r²SCAN relaxed in our DFT code, in a cell that a learned potential had quenched. A defect's structure is a minimum from a search about one site. It needn't be the lowest there, nor its charge the stable one. The cell has one defect for about 100 O, and a uniform background cancels any charge. Its O are matched to the perfect film's by the least movement, which also names any vacant site, and a distance from the defect is from the nearest of that site and its H. r²SCAN and LAK are meta-GGAs, and HSE06 is a screened hybrid. A shift is a core electron's binding energy, as XPS sees it, less its element's mean in the perfect cell. An initial-state shift has no hole, and is that of the depth of r²SCAN's 1s level, for the metals too. A shift with the hole comes from the cost in total energy of taking an electron from one atom's O 1s, In 3d, Ga 2p or Zn 2p shell and out of the cell, while the valence electrons relax, without spin, and the atoms and the other core electrons are held. That cost less the 1s level's depth is set against its mean over eight O, or two atoms of that metal, drawn at random from the perfect cell, and the difference is added to the initial-state shift. A defect's cell is aligned with the perfect one on the levels of the half of the atoms that lie furthest from the defect. The atoms described are any hydroxyl's O, the nearest metal to any H on metal and, where electrons are trapped, the nearby metal or pair of metals whose spheres gain most s electrons in r²SCAN. Beside an H, those must also match the metals that hold the electrons in our DFT code. If that leaves no O or no metal, the most changed one is added, which is that within 4 Å whose 1s level the defect moves most, up or down. In, Ga and Zn count as bonded to O within 2.65, 2.35 and 2.5 Å, and to H within 2.45, 2.2 and 2.25, and H to O within 1.3.", "film's_making": "The film is modelled by 7 cubic, periodic and stoichiometric cells of 174 atoms, with no surface and no hydrogen of their own. A learned potential cooled each from a melt, at 10 K/ps from 1,900 to 700 K, at no pressure. 1 more of this film's cells was dropped for beginning to crystallise. r²SCAN relaxed the cells to zero pressure, though a cube keeps a shear stress of about 1 GPa, and aged them: it put a vacancy (neutral, and +2) or a proton at each O, or a hydride beside each metal atom, relaxed, undid that and relaxed again, and kept any form that was over 0.04 eV lower with no O–O or metal–metal bond. A wider search can still find lower ones. A sputtered or ALD film isn't made so, and its structure may differ.", "known_errors": "An initial-state shift can have the wrong sign beside a defect: in our first 450 or so defects, r²SCAN's hole added 0.4 to 1.0 eV at a hydroxyl, and took 0.3 to 1.0 eV from a metal with trapped electrons, 0.2 ± 0.1 from a hydride's metal and 0.1 ± 0.2 from an O beside a vacancy. Beside a charged defect that was alone, with no free carriers, the shifts would be roughly 0.2 eV higher for each positive charge and lower for each negative one, which can be 100% of them, and that isn't added. The few drawn atoms leave the zero of the shifts with a hole unsure by about 0.04 eV, or 8% of a shift of 0.5 eV. In five defects' cells, a cutoff of 600 eV or four k-points moved r²SCAN's shifts by at most 0.01 eV, or 2% of their mean size. Between gases, such shifts were within about 5% of those of PySCF with all electrons, though each metal had only two or three gases. No larger cell was tried, and no second code has repeated a film.", "lab_check": "Against hydroxyls' measured O 1s shifts in eight crystalline hydroxides and oxyhydroxides, r²SCAN's were 14% (0.16 eV) off on average, mostly too small, which passes our bar of 25%. LAK's and HSE06's were 12% off. In amorphous InGaZnO₄, ZnGa₂O₄ and ZnAl₂O₄, seven separations of O 1s from a metal's line, less the same in that metal's own oxide, were 92% (0.23 eV) off in r²SCAN, which misses that bar, though the sources themselves scatter by 0.1 to 0.3 eV. The shifts of metal–metal bonds in GaSe and InSe had the right sign and were 33% too small, but are too few for a test. No shift at a vacancy or a hydride was checked.", "series": "XPS shifts: added H atoms in amorphous In–Ga–Zn oxide (In:Ga:Zn = 4:1:1)", "cell": {"name": "cell 3, site 84", "atoms_with_no_defect": "In48 Ga12 Zn12 O102", "side_Å": 13.18, "film's_density_g/cm³": 6.37}, "charge": "−1", "hydrogen_is": "H on metal", "atoms_within_4_Å_of_the_defect_or_described_below,_by_their_numbers_in_this_cell,_xyz_in_Å": "H 174: 0.00 0.00 0.00; In 22: 0.89 0.10 -1.62; In 47: -1.39 0.22 1.55; O 111: -2.27 1.60 0.24; O 129: -0.25 -1.27 2.50; O 158: 2.27 1.51 -0.80; O 94: 0.39 -1.87 -2.12; O 80: -2.63 -1.19 0.12; In 46: -1.34 -2.33 -1.06; In 24: 1.80 1.97 1.27; O 164: -0.21 2.03 2.18; O 84: -1.89 -0.41 -2.53; O 113: 2.41 0.12 2.26; Zn 64: -1.00 3.13 0.71; O 104: 0.36 1.55 -2.98; Ga 55: 1.55 -1.38 2.81; In 10: -3.33 0.50 -1.28; O 90: -0.57 -3.60 0.39; O 124: 0.81 3.67 0.16; O 145: 3.43 -1.39 -0.72; In 19: 1.18 3.16 -1.86; O 127: 2.51 -0.50 -2.97", "about_this_form": ["This form came from a search for H on metal, which usually isn't the lowest at this charge: in r²SCAN a hydroxyl beside a metal–metal bond is often lower."], "atoms": [{"line": "O 1s of atom 111", "is": "the most changed O within 4 Å", "neighbours_(and_how_many_O_each_metal_has)": "Zn at 2.04 Å (4 O), In at 2.09 Å (5 O), Ga at 2.11 Å (5 O), In at 2.16 Å (6 O)", "from_the_defect_Å": 2.79, "in_the_perfect_film": "Zn at 2.06 Å (4 O), In at 2.12 Å (5 O), In at 2.28 Å (6 O), In at 2.34 Å (6 O)", "moved_from_there_Å": 1.43, "initial-state_shift_in_r²SCAN_eV": -0.19, "of_which_the_change_from_the_perfect_film_eV": -0.62, "shift_with_the_hole_eV": {"r²SCAN": -0.23, "LAK": -0.25, "HSE06": -0.24}}, {"line": "In 3d of atom 22", "is": "the nearest metal to an H on metal", "neighbours": "O at 2.05, 2.09, 2.14 and 2.20 Å; H at 1.85 Å; nearest metal In at 3.08 Å", "from_the_defect_Å": 1.85, "in_the_perfect_film": "O at 2.06, 2.07, 2.17, 2.28, 2.32 and 2.43 Å; nearest metal In at 3.01 Å", "moved_from_there_Å": 0.47, "initial-state_shift_in_r²SCAN_eV": 0.13, "of_which_the_change_from_the_perfect_film_eV": -0.06, "shift_with_the_hole_eV": {"r²SCAN": -0.08, "LAK": -0.09, "HSE06": -0.07}}], "other_atoms_within_4_Å": {"columns": "the atom (and its neighbours), its distance from the defect in Å, its initial-state shift in r²SCAN, and the change in that from the perfect film, in eV", "rows": ["In 47 (5 O and 1 H, was 5 O) 2.09 0.14 -0.41", "O 129 (In2Ga) 2.82 0.07 -0.24", "O 158 (In4) 2.84 -0.03 -0.11", "O 94 (In3Zn) 2.86 0.25 -0.32", "O 80 (In4) 2.88 0.23 -0.39", "In 46 (5 O, was 4 O) 2.89 0.12 -0.32", "In 24 (6 O) 2.95 0.14 -0.01", "O 164 (In3Zn) 2.99 0.19 -0.16", "O 84 (In3Ga) 3.18 -0.11 0.04", "O 113 (In2Ga) 3.31 -0.20 -0.01", "Zn 64 (4 O) 3.36 0.27 0.01", "O 104 (In3) 3.38 -0.10 0.07", "Ga 55 (4 O) 3.50 -0.21 -0.09", "In 10 (6 O) 3.60 -0.08 -0.46", "O 90 (In2Ga, was In3Ga) 3.66 -0.46 -0.49", "O 124 (In3Zn) 3.76 0.13 0.05", "O 145 (In3) 3.77 -0.53 0.10", "In 19 (5 O) 3.85 -0.20 -0.07", "O 127 (In4) 3.93 -0.20 0.11"]}, "initial-state_shifts_in_r²SCAN_of_the_cell's_102_O": {"mean_change_from_the_perfect_film_of_the_13_within_4_Å_eV": -0.15, "greatest_eV": {"here": 0.82, "at_the_same_sites_in_the_perfect_film": 0.9}, "number_over_+0.8_eV": {"here": 1, "at_the_same_sites_in_the_perfect_film": 2}}, "rough_addition_to_the_shifts_beside_the_defect_if_it_were_alone,_with_no_background_or_free_carriers,_as_a_point_charge_in_the_film's_calculated_static_permittivity_eV": -0.18, "mean_seconds_for_one_hole_on_16_vCPUs,_with_the_last_two_starting_from_r²SCAN's_orbitals": {"the start in PBEsol": 268, "r²SCAN": 442, "LAK": 689, "HSE06": 2512}, "run_times": ["r²SCAN ground state, with core levels and field gradients, in VASP, 2 runs (174 to 175 atoms): 561 to 630 s each on 16 vCPUs (AMD EPYC, Intel Xeon).", "single points with a core hole in r²SCAN, then LAK, then HSE06, in VASP, 2 runs (175 atoms): 3,102 to 4,725 s each on 16 vCPUs (AMD EPYC).", "LAK ground state, with core levels and field gradients, in VASP (175 atoms): 848 s on 16 vCPUs (AMD EPYC).", "HSE06 ground state, with core levels and field gradients, in VASP (175 atoms): 3,783 s on 16 vCPUs (AMD EPYC)."]}